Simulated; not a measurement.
{"formula": "Na2MoO4", "space_group": "Fd-3m", "property": "relaxed structure and ground state", "method": {"name": "SCAN", "program": "VASP 6.6.1", "in_general": "The crystal is relaxed with density functional theory in VASP, a plane-wave PAW code, using SCAN, a meta-GGA functional, with spin. DFT starts from a learned potential's guess (PET-MAD or PET-OMat) where that lies near the starting structure, and from the starting structure too where the guess goes far. A few collinear magnetic orders are tried wherever a moment survives, and the relaxation keeps the starting symmetry unless such an order lowers it. All this is at 0 K, for perfectly ordered crystals, without zero-point energy, spin–orbit coupling, a Hubbard U or long-range dispersion forces. VASP gives the energies, forces and stresses, and our own optimiser moves the atoms and the cell, with the stress corrected for the finite cutoff."}, "structure": {"origin_choice": 2, "cell": {"a": 9.012}, "sites": [["Na", "16c", 0, 0, 0], ["Mo", "8b", 0.375, 0.375, 0.375], ["O", "32e", 0.2615, 0.2615, 0.2615]], "relaxed_in": "SCAN", "starting_structure": "a measured one from the Crystallography Open Database", "before_relaxation": {"space_group": "Fd-3m", "origin_choice": 2, "cell": {"a": 9.109}, "sites": [["Na", "16c", 0, 0, 0], ["Mo", "8b", 0.375, 0.375, 0.375], ["O", "32e", 0.2627, 0.2627, 0.2627]]}}, "values": {"volume_Å3_per_atom": 13.07, "density_g_per_cm3": 3.74, "formation_energy_eV_per_atom": -2.263, "band_gap_eV": 4.86, "least_direct_gap_eV": 4.87, "magnetic_order": "none"}, "measured": ["Measured at 298 K: a = 9.109 Å (Fortes, Acta Crystallographica E, 2015; COD 2240655). The relaxed volume is 3.2% smaller. In the measured cell, the relaxed fractional coordinates put every atom within 0.02 Å of its measured place."], "notes_on_the_results": {"notes": ["Relaxed Na₂MoO₄: space group Fd-3m, 14 atoms in the primitive cell, 13.07 Å³ per atom, 3.74 g/cm³", "Neighbours: Na has 6 O at 2.36 Å [NaO₆ octahedron, angles 85 to 95°]. Mo has 4 O at 1.77 Å [MoO₄ tetrahedron]. O has 1 Mo at 1.77 Å and 3 Na at 2.36 Å. The shortest Na–Na distance is 3.19 Å, Na–Mo 3.74 Å and Mo–Mo 3.90 Å.", "Formation energy: −2.263 eV per atom, from bcc Na (space group Im-3m), bcc Mo (space group Im-3m) and O₂ molecules.", "Magnetism: no moments survive from a start with parallel spins.", "Band gap (SCAN): 4.86 eV, indirect, from a point near k = (0.09, 0.09, 0.01) to a point near k = (0.46, 0, 0). At their nearest, the two edges' k-points lie 0.27 Å⁻¹ apart. The least direct gap is 4.87 eV, at a point near k = (0.18, 0, 0). Here k is in the reciprocal axes of the conventional cell."]}, "run_times": {"this_calculation": ["VASP, SCAN single point, 2 runs (14 atoms): 2.3 min (3×3×3 k-mesh, spin-polarised, light settings) and 2.8 min (5×5×5 k-mesh) on 4 vCPUs (Intel Xeon).", "The learned potential PET-OMat, finite-difference Hessian to precondition DFT's relaxation (14 atoms): 13 s on 4 vCPUs (AMD EPYC).", "VASP, SCAN relaxation (14 atoms, 3×3×3 k-mesh, 3 steps): 4.1 min on 4 vCPUs (Intel Xeon).", "VASP, SCAN single point with band energies (14 atoms, 4×4×4 k-mesh, bands at 63 k-points): 9.1 min on 4 vCPUs (Intel Xeon).", "Together these used 74 vCPU-minutes."]}}